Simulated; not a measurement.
{"formula": "Na3Y2AcS6", "space_group": "C2/m", "property": "spin–orbit splittings at the band edges", "method": {"name": "r²SCAN with spin–orbit coupling", "program": "dft", "known_error": "In our tests on 11 semiconductors with no atom heavier than tellurium, r²SCAN's split-off energies were typically 5% under the measured ones (in Carrier and Wei, arXiv:cond-mat/0403409), while its gaps are usually too narrow, and its spin splittings have had only one test against measurement (Sakano et al., arXiv:1205.3005)."}, "notes": ["The bands, and so the gap, were made self-consistent with spin–orbit coupling, with no atom moved.", "The crystal has an inversion, which with time reversal keeps every level twofold, so no band's spins are split.", "Coordinates of k are in the reciprocal axes of the conventional cell.", "The remaining notes are on the crystal's structure and ground state.", "The gap in r²SCAN is typically 20 to 30% too narrow, by our tests."], "values": {"r²SCAN_gap_without_the_coupling_eV": 2.9, "r²SCAN_gap_with_the_coupling_eV": 2.88, "valence_top_at": "Γ", "conduction_bottom_at": "zone-boundary point k = (0, 1, 0)", "valence_spin_splitting_meV": 0, "valence_spin_splitting_coefficient_α_eV_Å": 0, "conduction_spin_splitting_meV": 0, "conduction_spin_splitting_coefficient_α_eV_Å": 0}, "structure": {"cell": {"a": 7.116, "b": 12.334, "c": 7.059, "beta": 109.74}, "sites": [["Na", "2a", 0, 0, 0], ["Na", "4g", 0, 0.3328, 0], ["Y", "4h", 0, 0.1669, 0.5], ["Ac", "2d", 0, 0.5, 0.5], ["S", "4i", 0.225, 0, 0.7343], ["S", "8j", 0.2459, 0.1766, 0.2688]], "relaxed_in": "r²SCAN", "starting_structure": "a calculated one from the Alexandria database"}, "ground_state": {"method": "r²SCAN", "program": "dft", "energy_above_hull_meV_per_atom": 20, "magnetic_order": "none"}, "notes_on_the_results": {"notes": ["Without the coupling, neither edge is a threefold level that lies clear of the other bands, so no split-off energy is given."]}, "run_times": {"this_property": ["r²SCAN+SOC single point with band energies (12 atoms, 36 k-points, with a search for the band edges over many further k-points): 4.5 min on 16 vCPUs (Intel Xeon)."]}}